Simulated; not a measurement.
{"formula": "Sr8Mg2Zn", "space_group": "C2/m", "property": "Bader charges", "method": {"name": "r²SCAN, with Bader's analysis of the density", "program": "our DFT code", "known_error": "In our tests on over 100 crystals, our DFT code's and VASP's mean charges of an element differed by 0.01 e in the median, and by about 0.3 e at most, in perchlorates, where our DFT code's match a calculation with all the electrons."}, "notes": ["Sites are numbered by element in the order of the structure's list, and are given only where an element's atoms differ by 0.05 e or more.", "A Bader charge is not an oxidation state: in a salt it's usually smaller, and in an alloy it also counts how the atoms share the space.", "Our own script averages the atoms' charges, and gives any maximum of the density on a bond between two like atoms of a non-metal or metalloid to those atoms.", "The remaining notes are on the crystal's structure and ground state.", "r²SCAN can give a metal moments that are too large, or that the real one lacks, and can choose the wrong order."], "caution": "Some of these results are doubtful; see the notes after them.", "structure": {"cell": {"a": 21.169, "b": 6.028, "c": 7.949, "beta": 107.52}, "sites": [["Sr", "4i", 0.0928, 0, 0.4294], ["Sr", "4i", 0.1513, 0, 0.9628], ["Sr", "4i", 0.2921, 0, 0.7012], ["Sr", "4i", 0.4769, 0, 0.2109], ["Mg", "4i", 0.3162, 0, 0.275], ["Zn", "2a", 0, 0, 0]], "relaxed_in": "r²SCAN", "starting_structure": "a calculated one from the Alexandria database"}, "values": {"mean_charges_e": null}, "ground_state": {"method": "r²SCAN", "program": "our DFT code", "energy_above_hull_meV_per_atom": 54, "magnetic_order": "ferromagnetic", "kind_of_order_is_decided_in_this_method": false}, "notes_on_the_results": {"notes": ["A run for this analysis departs from the ground state's: a moment differs by 0.36 μB. So one of the two isn't converged, or they are in different states. For that reason its figures, which follow, don't count as the crystal's values.", "Bader charges, in e, as each element's mean: Sr +0.97, Mg −2.47 and Zn −2.79.", "Where an element's atoms differ, their charges by site are: Sr1 +0.93, Sr2 +1.00, Sr3 +0.98 and Sr4 +0.96.", "The atoms' regions have mean volumes, in Å³, of: Sr 31.7, Mg 78.8 and Zn 72.2.", "The remaining notes are on the crystal's structure and ground state.", "The magnetic order is undecided, since the lowest states are too close to rank with confidence."]}, "run_times": {"this_property": ["Our DFT code, r²SCAN single point with Bader charges, 2 runs (11 atoms, 240 k-points, spin-polarised): 2.8 to 3.5 min each on 16 vCPUs (AMD EPYC)."]}}